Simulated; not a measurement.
{"material": "amorphous SiO₂/largely crystalline HfO₂ with an oxide layer of 50% C and 50% Y", "family": "dipole layers between amorphous silica and largely crystalline hafnia", "design": {"dopant": "Y", "codopant": "C", "share": 50}, "added_cations_1e14_per_cm2": {"C": 3.63, "Y": 3.63}, "method": "Learned potentials made this structure. NEP89 quenched the two films, and PET-MAD relaxed them, and then, with every mass set to 25 u, melted the middle of the stack at 5000 K, held it at 3200 K for 4.5 ps, cooled it to 1400 K in 9 ps and then to 100 K, and relaxed it. r²SCAN at 500 eV (PAW, Γ point, dipole correction) then relaxed it for up to 12 steps, towards 0.12 eV/Å. Atoms tagged 0 stayed where the potentials put them, and those tagged 2 moved as one body. The undoped stacks' and crystalline oxides' values were calculated beforehand in the DFT code, with the same PAW files. A threshold shift is the vacuum step of a blank, which is the same stack with a layer of HfO₂, less this stack's. In trials with C alone, no chain of bonds joined the silica to the hafnia in 12 of 16 cells. The shift of such a cell is that of two separate faces with the oxide between them, and not of a bonded gate stack. About half of the carbon was free CO₂.", "check_against_measurements": "This method missed its check: for six elements, differences between mean shifts were 0.32 V off, where 0.25 was allowed and predicting no change gives 0.44. That supports a large change's direction, and not its size. The other quantities are unchecked. No measured shift was compared for C. Measured with Y alone, in other stacks: −0.14 V for 0.1 nm of its oxide, and −0.22 V for 0.7 nm (Zheng et al., IEEE Transactions on Electron Devices, 2022).", "limits": "There is no silicon channel, gate metal or fixed charge, and the layer was put at the interface by hand. The potentials have no explicit long-range electrostatics. PET-MAD's energies favour large dipoles more than r²SCAN's do, so it probably exaggerates differences between layers. The slab's free faces can set its gap. The melt's height is fixed by an assumed volume for each oxide, which the added thickness mostly repeats.", "note": "This is one small glass. Its step scatters from glass to glass by 0.6 to 1.2 V, depending on the layer, so only the mean of many is a prediction. A state's shares are as the DFT code divides it among the atoms, and another division would give other shares.", "zero_of_the_shifts": "The blank only adds HfO₂ to HfO₂, which should shift nothing, yet its vacuum step lies 0.26 ± 0.05 V from that of the stack with no layer, for an unknown cause. So the zero of these shifts is unsure by about that much, and those from the blank were mostly more negative than the measured ones.", "threshold_shift_of_all_cells_V": {"mean": -0.481, "standard_error": 0.088, "cells": 124, "mean_from_the_stack_with_no_layer": -0.215}, "r2SCAN": {"vacuum_step_hafnia_less_silica_eV": -3.022, "slab_gap_eV": 3.657, "highest_filled_state_shares": {"O": 0.97, "Si": 0.03, "Hf": 0.0, "Y": 0.0, "C": 0.0}, "lowest_empty_state_shares": {"O": 0.39, "Si": 0.0, "Hf": 0.6, "Y": 0.0, "C": 0.0}, "threshold_shift_V": 1.43, "largest_force_left_eV_per_angstrom": 0.716, "dopants": {"C": {"effective_coordination_number": 2.32, "oxygen_bond_angstrom": 1.216, "share_of_its_oxygens_on_Si": 0.0, "share_of_its_oxygens_on_Hf": 0.4}, "Y": {"effective_coordination_number": 5.75, "oxygen_bond_angstrom": 2.241, "share_of_its_oxygens_on_Si": 0.16, "share_of_its_oxygens_on_Hf": 0.74}}, "Si_O_Si_bridges": 46, "oxygens_on_one_Si": 4, "O_O_bonds": 0}, "structure_from_the_learned_potentials": {"cell_angstrom": [10.5, 10.5, 30.0], "elements": "O O O Si O Si O Si O O O Si Si O Si O Si O O Si O O O Si Si O O O Si Si O Si O Si O Si O Si O Si O O Si O Si O O O O Si O O O O O O O O O O Si O Si O Si O O O O O Si O O O O O Hf O Hf Hf Hf Hf O O O O Hf O O Hf O O Hf O O Hf O O Hf O O O Hf O O O O Hf O Hf Hf O O O Hf O Hf O Hf O Hf O O Hf O O O O O O O O O O Hf Hf O Hf O Hf O O Hf O O Y C Y C C O O O O O O Y Y O O O O O O C O", "tags": "0001011001011100000101101101110001101010100110110100101011000011010100011111211122112121222222122211211121212212221112121112222121121121221221121111111111111111111111", "positions_angstrom": [[5.747, 2.725, 7.762], [1.735, 3.892, 5.793], [0.318, 4.396, 7.94], [6.228, 3.104, 9.299], [6.294, 5.914, 7.622], [4.796, 3.815, 11.923], [1.37, 3.886, 10.324], [0.259, 4.372, 6.312], [9.318, 0.576, 5.531], [8.171, 5.027, 12.345], [5.131, 6.697, 5.526], [9.509, 8.762, 11.335], [0.578, 4.973, 9.432], [0.872, 4.604, 12.894], [8.843, 1.992, 6.192], [10.344, 5.91, 5.909], [7.461, 5.685, 8.724], [9.013, 8.357, 6.171], [1.593, 8.544, 7.895], [6.376, 8.963, 11.495], [6.5, 4.325, 5.571], [5.431, 8.817, 10.167], [10.027, 10.059, 12.179], [5.953, 2.95, 6.173], [1.438, 7.974, 9.397], [6.017, 7.792, 12.627], [3.918, 0.04, 8.758], [9.704, 5.295, 10.205], [8.598, 5.973, 11.162], [4.155, 8.928, 9.178], [9.634, 3.344, 5.702], [9.035, 6.769, 6.373], [1.346, 0.962, 8.564], [1.53, 3.514, 11.921], [5.768, 2.585, 12.458], [6.416, 5.857, 5.992], [0.11, 8.542, 10.142], [2.049, 9.017, 6.413], [6.677, 1.783, 10.126], [10.226, 0.905, 8.594], [7.386, 6.432, 10.163], [4.352, 7.884, 7.865], [3.193, 3.701, 6.521], [1.409, 6.363, 9.335], [5.641, 6.521, 13.666], [0.735, 9.336, 5.555], [2.852, 8.447, 10.05], [5.196, 5.201, 12.745], [9.304, 1.963, 7.76], [6.773, 1.492, 11.745], [8.743, 6.346, 7.946], [9.842, 10.011, 7.868], [3.195, 3.424, 12.115], [4.4, 3.028, 5.608], [7.939, 8.99, 10.963], [3.531, 5.275, 7.002], [5.149, 3.886, 10.288], [0.635, 2.083, 12.124], [7.236, 1.981, 5.856], [2.794, 10.474, 6.52], [9.833, 9.723, 6.268], [7.792, 6.409, 5.418], [9.85, 1.143, 11.715], [8.352, 1.631, 12.195], [3.943, 6.858, 6.628], [9.758, 1.057, 10.104], [7.516, 4.09, 9.041], [9.389, 7.231, 11.991], [2.828, 7.73, 5.815], [3.059, 2.506, 7.643], [2.815, 0.906, 7.873], [6.202, 10.49, 12.081], [4.019, 7.417, 18.918], [5.963, 5.31, 20.613], [2.576, 9.798, 12.869], [6.892, 6.346, 14.777], [0.476, 5.558, 24.152], [5.722, 7.95, 16.996], [9.259, 3.921, 19.16], [0.492, 1.527, 20.477], [2.228, 8.222, 23.047], [7.475, 5.559, 24.152], [3.375, 2.47, 18.502], [5.783, 7.923, 20.84], [7.477, 6.811, 22.568], [7.479, 7.602, 18.772], [9.226, 8.222, 23.05], [5.502, 2.457, 20.564], [7.474, 4.087, 22.764], [5.723, 2.971, 23.054], [0.475, 9.337, 22.764], [9.224, 4.411, 24.579], [7.477, 0.306, 24.158], [7.474, 1.56, 22.576], [1.886, 0.203, 19.843], [0.476, 0.305, 24.158], [5.73, 9.659, 24.579], [2.226, 4.408, 24.582], [4.009, 6.753, 16.655], [2.259, 2.669, 20.95], [7.478, 9.34, 22.761], [9.271, 2.752, 20.919], [7.597, 6.517, 20.486], [7.682, 5.247, 18.618], [5.721, 1.603, 24.53], [5.472, 2.261, 16.271], [2.224, 6.851, 24.52], [0.422, 6.63, 20.441], [5.726, 6.854, 24.522], [3.974, 5.558, 24.15], [7.206, 6.474, 16.823], [3.972, 4.085, 22.762], [9.224, 9.657, 24.582], [9.227, 1.601, 24.53], [4.008, 6.276, 20.565], [9.526, 0.298, 20.011], [5.74, 8.766, 18.923], [2.223, 1.598, 24.533], [2.492, 8.916, 19.066], [5.723, 4.413, 24.576], [3.729, 1.5, 20.122], [0.264, 5.407, 18.681], [7.082, 10.189, 18.999], [2.224, 2.968, 23.057], [0.475, 6.81, 22.567], [3.976, 6.811, 22.566], [2.228, 9.656, 24.577], [9.265, 5.389, 20.699], [9.228, 6.852, 24.524], [0.536, 2.842, 18.97], [2.292, 7.955, 20.863], [0.475, 1.558, 22.575], [0.563, 8.054, 18.875], [2.081, 5.437, 20.5], [9.224, 2.97, 23.056], [2.177, 4.147, 18.808], [3.973, 1.559, 22.575], [5.728, 8.222, 23.048], [9.193, 7.967, 20.854], [3.978, 0.306, 24.157], [3.98, 9.338, 22.763], [2.504, 8.158, 17.064], [5.945, 4.084, 18.956], [0.476, 4.085, 22.765], [9.317, 3.341, 17.11], [7.527, 1.292, 20.372], [9.434, 8.328, 15.447], [0.696, 6.77, 16.996], [4.584, 2.806, 15.75], [9.206, 4.015, 16.066], [7.518, 2.803, 18.902], [2.481, 5.396, 17.161], [5.562, 5.312, 17.218], [4.249, 10.102, 19.307], [9.12, 5.379, 16.189], [9.06, 7.96, 16.748], [9.052, 9.128, 18.839], [9.641, 5.474, 13.778], [4.377, 6.79, 14.717], [4.043, 4.695, 19.335], [9.231, 3.563, 14.907], [10.327, 7.481, 14.966], [2.376, 0.777, 14.644], [3.708, 3.372, 15.255], [2.471, 0.041, 13.75], [8.979, 9.308, 14.937]]}, "structure_after_r2SCAN": {"cell_angstrom": [10.5, 10.5, 30.0], "elements": "O O O Si O Si O Si O O O Si Si O Si O Si O O Si O O O Si Si O O O Si Si O Si O Si O Si O Si O Si O O Si O Si O O O O Si O O O O O O O O O O Si O Si O Si O O O O O Si O O O O O Hf O Hf Hf Hf Hf O O O O Hf O O Hf O O Hf O O Hf O O Hf O O O Hf O O O O Hf O Hf Hf O O O Hf O Hf O Hf O Hf O O Hf O O O O O O O O O O Hf Hf O Hf O Hf O O Hf O O Y C Y C C O O O O O O Y Y O O O O O O C O", "tags": "0001011001011100000101101101110001101010100110110100101011000011010100011111211122112121222222122211211121212212221112121112222121121121221221121111111111111111111111", "positions_angstrom": [[5.747, 2.725, 7.762], [1.735, 3.892, 5.793], [0.318, 4.396, 7.94], [6.272, 3.057, 9.268], [6.294, 5.914, 7.622], [4.853, 3.706, 11.836], [1.412, 3.863, 10.301], [0.259, 4.372, 6.312], [9.318, 0.576, 5.531], [8.203, 4.961, 12.206], [5.131, 6.697, 5.526], [9.576, 8.744, 11.302], [0.641, 4.97, 9.41], [1.044, 4.554, 12.888], [8.843, 1.992, 6.192], [10.344, 5.91, 5.909], [7.461, 5.685, 8.724], [9.013, 8.357, 6.171], [1.593, 8.544, 7.895], [6.479, 8.943, 11.379], [6.5, 4.325, 5.571], [5.501, 8.831, 10.086], [10.106, 10.03, 12.158], [5.953, 2.95, 6.173], [1.508, 7.95, 9.387], [6.167, 7.72, 12.46], [3.918, 0.04, 8.758], [9.77, 5.332, 10.167], [8.626, 5.978, 11.084], [4.186, 8.938, 9.151], [9.634, 3.344, 5.702], [9.035, 6.769, 6.373], [1.346, 0.962, 8.564], [1.614, 3.445, 11.872], [5.836, 2.509, 12.403], [6.416, 5.857, 5.992], [0.186, 8.504, 10.142], [2.049, 9.017, 6.413], [6.771, 1.744, 10.081], [10.226, 0.905, 8.594], [7.392, 6.455, 10.14], [4.352, 7.884, 7.865], [3.193, 3.701, 6.521], [1.506, 6.338, 9.322], [5.829, 6.411, 13.425], [0.735, 9.336, 5.555], [2.908, 8.445, 10.052], [5.308, 5.107, 12.562], [9.304, 1.963, 7.76], [6.856, 1.436, 11.694], [8.743, 6.346, 7.946], [9.842, 10.011, 7.868], [3.267, 3.317, 12.072], [4.4, 3.028, 5.608], [8.035, 9.004, 10.854], [3.531, 5.275, 7.002], [5.146, 3.78, 10.218], [0.693, 2.05, 12.099], [7.236, 1.981, 5.856], [2.794, 10.474, 6.52], [9.833, 9.723, 6.268], [7.792, 6.409, 5.418], [9.908, 1.11, 11.706], [8.413, 1.583, 12.194], [3.943, 6.858, 6.628], [9.776, 1.041, 10.105], [7.516, 4.09, 9.041], [9.392, 7.213, 11.95], [2.828, 7.73, 5.815], [3.059, 2.506, 7.643], [2.815, 0.906, 7.873], [6.288, 10.436, 12.028], [4.268, 7.068, 18.585], [6.209, 4.953, 20.216], [2.391, 9.099, 13.638], [7.104, 6.192, 14.502], [0.735, 5.173, 23.774], [5.959, 7.699, 16.694], [9.53, 3.6, 18.798], [0.742, 1.19, 20.106], [2.486, 7.837, 22.669], [7.734, 5.173, 23.774], [3.487, 2.074, 18.079], [6.043, 7.568, 20.493], [7.736, 6.426, 22.19], [7.727, 7.289, 18.442], [9.484, 7.836, 22.672], [5.733, 2.095, 20.117], [7.733, 3.702, 22.386], [5.982, 2.586, 22.676], [0.734, 8.952, 22.386], [9.483, 4.025, 24.201], [7.736, -0.079, 23.78], [7.732, 1.175, 22.198], [2.117, -0.148, 19.482], [0.734, -0.08, 23.78], [5.989, 9.274, 24.201], [2.484, 4.023, 24.204], [4.247, 6.476, 16.376], [2.512, 2.309, 20.582], [7.737, 8.954, 22.383], [9.535, 2.41, 20.56], [7.847, 6.16, 20.117], [7.947, 4.933, 18.244], [5.979, 1.218, 24.152], [5.868, 2.232, 16.579], [2.483, 6.466, 24.142], [0.684, 6.28, 20.063], [5.984, 6.468, 24.144], [4.233, 5.173, 23.772], [7.455, 6.248, 16.505], [4.231, 3.7, 22.384], [9.482, 9.272, 24.204], [9.486, 1.216, 24.152], [4.273, 5.872, 20.184], [9.768, -0.027, 19.651], [5.989, 8.452, 18.598], [2.482, 1.213, 24.155], [2.727, 8.575, 18.722], [5.982, 4.028, 24.198], [3.954, 1.158, 19.691], [0.527, 5.084, 18.309], [7.33, 9.864, 18.65], [2.482, 2.583, 22.679], [0.734, 6.425, 22.189], [4.235, 6.426, 22.188], [2.487, 9.271, 24.199], [9.525, 5.042, 20.338], [9.487, 6.466, 24.146], [0.777, 2.509, 18.606], [2.524, 7.593, 20.502], [0.734, 1.173, 22.197], [0.805, 7.707, 18.514], [2.345, 5.076, 20.11], [9.482, 2.585, 22.678], [2.407, 3.812, 18.398], [4.231, 1.174, 22.197], [5.987, 7.837, 22.67], [9.451, 7.61, 20.492], [4.236, -0.08, 23.779], [4.239, 8.953, 22.385], [2.734, 7.845, 16.746], [6.229, 3.741, 18.518], [0.734, 3.7, 22.387], [9.606, 3.077, 16.738], [7.778, 0.973, 19.988], [9.569, 8.081, 15.101], [0.93, 6.46, 16.61], [4.973, 2.367, 15.828], [9.394, 3.78, 15.729], [7.816, 2.496, 18.548], [2.724, 5.067, 16.771], [5.816, 5.071, 16.868], [4.476, 9.763, 18.925], [9.384, 5.158, 15.907], [9.266, 7.751, 16.42], [9.309, 8.805, 18.495], [9.736, 5.38, 13.566], [4.572, 6.652, 14.472], [4.297, 4.296, 18.922], [9.24, 3.384, 14.57], [10.573, 7.338, 14.668], [1.716, -0.163, 15.5], [4.124, 2.506, 15.074], [2.049, -0.784, 14.563], [8.934, 8.903, 14.504]]}, "run_times": ["melt and quench of 2 cells with the learned potential PET-MAD, 64 runs (166 atoms): 2,106 to 6,745 s each on 4 vCPUs (AMD EPYC, Intel Xeon).", "r²SCAN relaxation, 125 runs (166 atoms): 161 to 999 s each on 16 vCPUs (AMD EPYC, Intel Xeon).", "HSE06 single point, 4 runs (166 atoms): 435 to 1,223 s each on 16 vCPUs (AMD EPYC, Intel Xeon)."]}